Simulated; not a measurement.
{"material": "amorphous Ta₀.₆Al₀.₄O₂.₁ on InGaAs₂", "family": "amorphous insulators on silicon, germanium and other cubic channels", "design": {"channel": "InGaAs2", "host": "Ta", "guest": "Al", "share": 0.4, "nitrogen": 0}, "what": "one periodic stack of amorphous Ta₀.₆Al₀.₄O₂.₁ and InGaAs₂(001), with two interfaces", "formula": "Al19Ga24In24Ta29As40O113", "method": "A stack is periodic, with two abrupt interfaces on InGaAs₂(001), and has no native oxide, interlayer, hydrogen or fixed charge. Both of the channel's faces end in Ga and In. The insulator has just enough extra anions to take the electrons of the faces' cut bonds. The channel is an unstrained, ordered cell of eight atoms, and not a random alloy. The insulator was melted and quenched between the faces by the learned potential PET-MAD, with every mass set to 25 u, under restraints that keep the channel whole, its back bonds free of anions, the anions apart and the film unpolarised. Then r²SCAN relaxed it for up to about eight steps at one k-point, with the channel's inner planes held, and lined up the two sides by the potentials at their atoms. The insulator's edges are medians over 6 cells of the glass alone, which PET-MAD quenched and r²SCAN relaxed. They are from PBE0 with 1/ε∞ of exact exchange, in one snapshot of PET-MAD's zero-point and 300 K vibrations. The channel's edges are HSE06's at r²SCAN's lattice, with the valence edge raised as spin–orbit coupling raises r²SCAN's. The code is our DFT code, but for the channel's lattice and spin–orbit shift and the glass's ε∞, which are VASP's.", "check_against_measurements": {"summary": "This method failed its check, against internal photoemission from one group on 12 channels and photoemission from seven groups on silicon. Between channels, a change in the insulator's conduction edge over the channel's valence edge was 0.68 eV off (root mean square), where 0.5 was allowed and predicting no change gives 0.70. A change of insulator was 0.69 eV off for electrons, against 0.64, and 0.87 for holes, against 0.92. Without silica, both were about twice as far off as predicting no change. Against internal photoemission, the conduction edges of insulators other than silica lay 0.5 eV too low on silicon, on average, and 0.5 eV too high on germanium. Barriers for holes were 0.7 eV too high on average, and Al₂O₃'s and HfO₂'s on silicon 0.9 to 2.3 eV too high. Nine of the alloy channels weren't compared, SiGe among them. The channel's gap, which the barrier for electrons subtracts, is unchecked, as are the density, the permittivity and the bonds.", "properties": {}}, "caveats": ["The potential feels no long-range field, and it sets where the ions near the interface end up, and so the interface's dipole. Melting eight pairs again in r²SCAN moved their mean barriers by up to 0.7 eV, and the standard errors leave that out.", "A stack has a gap if r²SCAN gives it over 0.3 eV at its one k-point. The others are averaged in, and the mean is unsound if they are the majority.", "By our own rule, a cell is partly crystallised if its cations' strongest Bragg peak is over half a perfect crystal's. Glassy ones have 0.15 to 0.4 of it, and some lie between.", "The hybrid's gaps of these glasses can miss those of real films by about 2 eV either way. Silica's is 9.9 eV against a measured 8.9 (Afanas'ev and Stesmans, 2000)."], "this_stack": {"electron_barrier_ev": 2.746, "hole_barrier_ev": 3.101, "r2scan_gap_at_one_k_point_ev": 1.597}, "mean_of_all_stacks": {"electron_barrier_ev": 2.43, "hole_barrier_ev": 3.416, "percent_with_a_gap": 100.0}, "partly_crystallised": false, "strongest_bragg_peak_of_the_cations": 0.202, "mean_atom_of_the_channel_faces": {"bonds_to_insulator_anions": 2.25, "bonds_to_insulator_cations": 0.25, "bonds_along_the_face": 0.125, "share_with_under_four_bonds": 0.0}, "largest_force_left_ev_angstrom": 0.158, "quench_ps": 14.1, "structure_from_learned_potential": {"lattice_angstrom": [[11.782, 0.0, 0.0], [0.0, 11.782, 0.0], [0.0, 0.0, 34.021]], "sites_fractional": [["Ga", 0.0138, 0.0189, 0.4257], ["In", 0.2425, 0.2396, 0.425], ["Ga", 0.011, 0.532, 0.4373], ["In", 0.2278, 0.7465, 0.422], ["Ga", 0.5143, 0.0187, 0.4233], ["In", 0.715, 0.2217, 0.432], ["Ga", 0.4658, 0.4647, 0.4338], ["In", 0.7218, 0.7513, 0.4396], ["As", 0.1058, 0.3828, 0.3921], ["As", 0.3858, 0.13, 0.3818], ["As", 0.0996, 0.876, 0.382], ["As", 0.3871, 0.623, 0.3924], ["As", 0.6056, 0.3711, 0.3893], ["As", 0.8829, 0.138, 0.3894], ["As", 0.6163, 0.8719, 0.3872], ["As", 0.872, 0.6313, 0.3949], ["Ga", 0.0001, 0.2571, 0.3461], ["In", 0.2487, 0.9983, 0.344], ["Ga", 0.9871, 0.7413, 0.3451], ["In", 0.2491, 0.4978, 0.3476], ["Ga", 0.5011, 0.2538, 0.3429], ["In", 0.7537, 0.001, 0.3465], ["Ga", 0.5007, 0.748, 0.3459], ["In", 0.7484, 0.4991, 0.3487], ["As", 0.1151, 0.125, 0.303], ["As", 0.385, 0.375, 0.303], ["As", 0.1151, 0.625, 0.303], ["As", 0.385, 0.875, 0.303], ["As", 0.6151, 0.125, 0.303], ["As", 0.885, 0.375, 0.303], ["As", 0.6151, 0.625, 0.303], ["As", 0.885, 0.875, 0.303], ["Ga", 0.0, 0.0, 0.2597], ["In", 0.25, 0.25, 0.2597], ["Ga", 0.0, 0.5, 0.2597], ["In", 0.25, 0.75, 0.2597], ["Ga", 0.5, 0.0, 0.2597], ["In", 0.75, 0.25, 0.2597], ["Ga", 0.5, 0.5, 0.2597], ["In", 0.75, 0.75, 0.2597], ["As", 0.1151, 0.375, 0.2164], ["As", 0.385, 0.125, 0.2164], ["As", 0.1151, 0.875, 0.2164], ["As", 0.385, 0.625, 0.2164], ["As", 0.6151, 0.375, 0.2164], ["As", 0.885, 0.125, 0.2164], ["As", 0.6151, 0.875, 0.2164], ["As", 0.885, 0.625, 0.2164], ["Ga", 0.0, 0.25, 0.1732], ["In", 0.25, 0.0, 0.1732], ["Ga", 0.0, 0.75, 0.1732], ["In", 0.25, 0.5, 0.1732], ["Ga", 0.5, 0.25, 0.1732], ["In", 0.75, 0.0, 0.1732], ["Ga", 0.5, 0.75, 0.1732], ["In", 0.75, 0.5, 0.1732], ["As", 0.1151, 0.125, 0.1299], ["As", 0.385, 0.375, 0.1299], ["As", 0.1151, 0.625, 0.1299], ["As", 0.385, 0.875, 0.1299], ["As", 0.6151, 0.125, 0.1299], ["As", 0.885, 0.375, 0.1299], ["As", 0.6151, 0.625, 0.1299], ["As", 0.885, 0.875, 0.1299], ["Ga", 0.9958, 0.0084, 0.0862], ["In", 0.2506, 0.246, 0.0847], ["Ga", 0.9969, 0.5034, 0.089], ["In", 0.2563, 0.7449, 0.0881], ["Ga", 0.5069, 0.9972, 0.0872], ["In", 0.7592, 0.2391, 0.0871], ["Ga", 0.5032, 0.4993, 0.0888], ["In", 0.7474, 0.7564, 0.0856], ["As", 0.1155, 0.3883, 0.0461], ["As", 0.3942, 0.1204, 0.0447], ["As", 0.123, 0.8801, 0.0492], ["As", 0.3994, 0.6266, 0.0461], ["As", 0.6199, 0.3721, 0.048], ["As", 0.9045, 0.147, 0.0395], ["As", 0.629, 0.8932, 0.0399], ["As", 0.8967, 0.6349, 0.045], ["Ga", 0.0098, 0.3271, 0.9895], ["In", 0.2771, 0.9759, 0.0055], ["Ga", 0.0478, 0.7325, 0.0061], ["In", 0.2571, 0.5076, 0.0058], ["Ga", 0.498, 0.2617, 0.0048], ["In", 0.7644, 0.0383, 0.9949], ["Ga", 0.4921, 0.7751, 0.0049], ["In", 0.7728, 0.4839, 0.0114], ["Ta", 0.7041, 0.921, 0.8349], ["Al", 0.8469, 0.4997, 0.9278], ["Ta", 0.9779, 0.3089, 0.6083], ["Ta", 0.9778, 0.6356, 0.5978], ["Al", 0.871, 0.4328, 0.838], ["O", 0.4453, 0.5219, 0.5535], ["O", 0.5312, 0.1531, 0.7612], ["O", 0.2921, 0.9552, 0.6909], ["O", 0.3552, 0.6763, 0.9145], ["Ta", 0.6191, 0.6048, 0.8229], ["O", 0.0074, 0.9569, 0.5535], ["O", 0.4691, 0.325, 0.8092], ["O", 0.1109, 0.6474, 0.4558], ["O", 0.8364, 0.3583, 0.622], ["Al", 0.8124, 0.2037, 0.7886], ["O", 0.7073, 0.4917, 0.951], ["O", 0.9649, 0.1536, 0.6059], ["O", 0.3537, 0.3683, 0.4521], ["Ta", 0.8547, 0.0404, 0.8957], ["Ta", 0.0582, 0.9267, 0.9377], ["O", 0.3823, 0.1187, 0.8245], ["O", 0.8743, 0.9578, 0.645], ["Al", 0.9935, 0.0476, 0.6392], ["O", 0.3319, 0.2978, 0.7458], ["O", 0.5762, 0.0064, 0.8374], ["Ta", 0.1882, 0.4667, 0.6567], ["O", 0.638, 0.9075, 0.6254], ["Ta", 0.9005, 0.9015, 0.5147], ["O", 0.5299, 0.4946, 0.4826], ["Al", 0.369, 0.8697, 0.556], ["O", 0.8773, 0.5455, 0.5593], ["O", 0.7222, 0.898, 0.7802], ["Al", 0.1233, 0.4662, 0.8358], ["O", 0.9951, 0.7652, 0.5182], ["O", 0.4506, 0.63, 0.8265], ["O", 0.8136, 0.0337, 0.8381], ["O", 0.2869, 0.7736, 0.7363], ["O", 0.5184, 0.9376, 0.5529], ["O", 0.0502, 0.2688, 0.9446], ["O", 0.8925, 0.4072, 0.8904], ["Ta", 0.7661, 0.7631, 0.7538], ["Ta", 0.737, 0.9315, 0.6677], ["Ta", 0.2822, 0.9972, 0.64], ["Ta", 0.5794, 0.5812, 0.9373], ["O", 0.3885, 0.4347, 0.8862], ["O", 0.359, 0.8295, 0.9807], ["Ta", 0.6242, 0.3783, 0.5162], ["O", 0.6824, 0.2646, 0.6646], ["Ta", 0.6485, 0.8795, 0.5702], ["O", 0.0295, 0.5366, 0.635], ["O", 0.2108, 0.8057, 0.5533], ["Ta", 0.1459, 0.7162, 0.5094], ["O", 0.7438, 0.5103, 0.8364], ["O", 0.8963, 0.095, 0.7666], ["O", 0.7939, 0.8081, 0.4893], ["Al", 0.1911, 0.3484, 0.7461], ["O", 0.0526, 0.7691, 0.6073], ["O", 0.1087, 0.1255, 0.8084], ["O", 0.2273, 0.4581, 0.9474], ["Al", 0.9823, 0.4787, 0.5303], ["O", 0.981, 0.8201, 0.9684], ["O", 0.8299, 0.6903, 0.6079], ["Ta", 0.2904, 0.5077, 0.5529], ["O", 0.9066, 0.4395, 0.9725], ["O", 0.0953, 0.3326, 0.6447], ["O", 0.3969, 0.9561, 0.4534], ["O", 0.7489, 0.2479, 0.7439], ["Al", 0.282, 0.0836, 0.9182], ["O", 0.3547, 0.8957, 0.6076], ["O", 0.1032, 0.9535, 0.7412], ["O", 0.3566, 0.3418, 0.9962], ["O", 0.9216, 0.8068, 0.7646], ["O", 0.2866, 0.2307, 0.9195], ["O", 0.2973, 0.0628, 0.7563], ["O", 0.5815, 0.7165, 0.9649], ["Ta", 0.6285, 0.2138, 0.7127], ["Al", 0.9981, 0.2963, 0.8986], ["O", 0.7015, 0.0736, 0.9147], ["Ta", 0.3649, 0.583, 0.8701], ["O", 0.4256, 0.0479, 0.9313], ["O", 0.9677, 0.4644, 0.4812], ["O", 0.5092, 0.3203, 0.6218], ["Ta", 0.3489, 0.3641, 0.9377], ["O", 0.0156, 0.3585, 0.5583], ["Al", 0.8271, 0.7384, 0.8765], ["O", 0.6471, 0.7215, 0.5599], ["O", 0.1784, 0.6673, 0.9846], ["O", 0.5394, 0.2086, 0.8785], ["O", 0.084, 0.2446, 0.7483], ["O", 0.9214, 0.1771, 0.885], ["O", 0.4624, 0.5027, 0.957], ["Ta", 0.2721, 0.0067, 0.4798], ["O", 0.3004, 0.1698, 0.4823], ["O", 0.9873, 0.5233, 0.8242], ["O", 0.2307, 0.0252, 0.8753], ["O", 0.4313, 0.7446, 0.5369], ["O", 0.568, 0.5885, 0.883], ["O", 0.1257, 0.9811, 0.6224], ["O", 0.5485, 0.3608, 0.7212], ["O", 0.6185, 0.0923, 0.4509], ["Al", 0.1044, 0.8822, 0.5807], ["O", 0.3011, 0.9873, 0.5324], ["O", 0.9387, 0.7394, 0.8419], ["O", 0.7269, 0.3252, 0.4812], ["O", 0.7422, 0.8018, 0.6999], ["Al", 0.3614, 0.2966, 0.4984], ["O", 0.8414, 0.6165, 0.7686], ["O", 0.6682, 0.5342, 0.535], ["O", 0.9952, 0.9482, 0.8888], ["O", 0.1823, 0.0328, 0.9555], ["O", 0.837, 0.637, 0.9119], ["Ta", 0.9724, 0.6754, 0.7932], ["O", 0.6806, 0.3172, 0.5645], ["O", 0.5811, 0.708, 0.474], ["O", 0.2038, 0.8446, 0.4767], ["O", 0.942, 0.9857, 0.4718], ["O", 0.4993, 0.2838, 0.514], ["Al", 0.7413, 0.5969, 0.5781], ["O", 0.6826, 0.0499, 0.6958], ["O", 0.91, 0.3055, 0.8097], ["Ta", 0.5564, 0.1373, 0.9278], ["Ta", 0.2384, 0.6279, 0.7316], ["Al", 0.2508, 0.9205, 0.7443], ["Al", 0.2682, 0.7416, 0.9504], ["O", 0.8999, 0.0211, 0.9512], ["Al", 0.4039, 0.2591, 0.6511], ["Ta", 0.6632, 0.3599, 0.6176], ["O", 0.356, 0.533, 0.7519], ["O", 0.7019, 0.7439, 0.8427], ["O", 0.3252, 0.1446, 0.6303], ["O", 0.3131, 0.3728, 0.6632], ["Ta", 0.5363, 0.18, 0.823], ["O", 0.1604, 0.3857, 0.7948], ["O", 0.7723, 0.9534, 0.5492], ["O", 0.1599, 0.4608, 0.7151], ["O", 0.6662, 0.516, 0.6143], ["O", 0.0871, 0.3341, 0.8589], ["O", 0.218, 0.568, 0.8515], ["Ta", 0.4626, 0.4123, 0.7627], ["O", 0.6163, 0.1354, 0.9829], ["O", 0.6355, 0.6961, 0.7743], ["O", 0.5816, 0.4967, 0.7834], ["O", 0.2464, 0.8996, 0.7995], ["O", 0.1526, 0.0694, 0.4437], ["O", 0.1718, 0.8248, 0.9251], ["O", 0.2735, 0.3639, 0.5329], ["O", 0.2702, 0.6088, 0.5097], ["O", 0.245, 0.5153, 0.6052], ["O", 0.4589, 0.1769, 0.6913], ["Ta", 0.5378, 0.638, 0.5195], ["Al", 0.3935, 0.1593, 0.7386], ["Ta", 0.2446, 0.0417, 0.8207], ["O", 0.0071, 0.1005, 0.6863], ["Ta", 0.0318, 0.0919, 0.7401], ["O", 0.78, 0.8792, 0.8873], ["O", 0.6907, 0.211, 0.8174], ["O", 0.1131, 0.6441, 0.7675], ["Al", 0.0632, 0.269, 0.8085], ["O", 0.5071, 0.2821, 0.949], ["O", 0.2275, 0.6224, 0.6767], ["O", 0.087, 0.5842, 0.5484]]}, "structure_after_r2scan": {"lattice_angstrom": [[11.782, 0.0, 0.0], [0.0, 11.782, 0.0], [0.0, 0.0, 34.021]], "sites_fractional": [["Ga", 0.0112, 0.0111, 0.4267], ["In", 0.2386, 0.2326, 0.4254], ["Ga", 0.0086, 0.5245, 0.4373], ["In", 0.2267, 0.7414, 0.4224], ["Ga", 0.5109, 0.0151, 0.4243], ["In", 0.7138, 0.2166, 0.4331], ["Ga", 0.4627, 0.4577, 0.4348], ["In", 0.7164, 0.7415, 0.4391], ["As", 0.1043, 0.3784, 0.3921], ["As", 0.3848, 0.1273, 0.3823], ["As", 0.0984, 0.8711, 0.3824], ["As", 0.3873, 0.6197, 0.3933], ["As", 0.6046, 0.3671, 0.3902], ["As", 0.8828, 0.1352, 0.3906], ["As", 0.6133, 0.8689, 0.3878], ["As", 0.8706, 0.6272, 0.3947], ["Ga", 0.9986, 0.2539, 0.3461], ["In", 0.2467, 0.9959, 0.3446], ["Ga", 0.985, 0.7386, 0.345], ["In", 0.2482, 0.4964, 0.348], ["Ga", 0.4997, 0.252, 0.3433], ["In", 0.7524, 0.9995, 0.3474], ["Ga", 0.4987, 0.7462, 0.346], ["In", 0.746, 0.4962, 0.3488], ["As", 0.1151, 0.125, 0.303], ["As", 0.385, 0.375, 0.303], ["As", 0.1151, 0.625, 0.303], ["As", 0.385, 0.875, 0.303], ["As", 0.6151, 0.125, 0.303], ["As", 0.885, 0.375, 0.303], ["As", 0.6151, 0.625, 0.303], ["As", 0.885, 0.875, 0.303], ["Ga", 0.0, 0.0, 0.2597], ["In", 0.25, 0.25, 0.2597], ["Ga", 0.0, 0.5, 0.2597], ["In", 0.25, 0.75, 0.2597], ["Ga", 0.5, 0.0, 0.2597], ["In", 0.75, 0.25, 0.2597], ["Ga", 0.5, 0.5, 0.2597], ["In", 0.75, 0.75, 0.2597], ["As", 0.1151, 0.375, 0.2164], ["As", 0.385, 0.125, 0.2164], ["As", 0.1151, 0.875, 0.2164], ["As", 0.385, 0.625, 0.2164], ["As", 0.6151, 0.375, 0.2164], ["As", 0.885, 0.125, 0.2164], ["As", 0.6151, 0.875, 0.2164], ["As", 0.885, 0.625, 0.2164], ["Ga", 0.0, 0.25, 0.1732], ["In", 0.25, 0.0, 0.1732], ["Ga", 0.0, 0.75, 0.1732], ["In", 0.25, 0.5, 0.1732], ["Ga", 0.5, 0.25, 0.1732], ["In", 0.75, 0.0, 0.1732], ["Ga", 0.5, 0.75, 0.1732], ["In", 0.75, 0.5, 0.1732], ["As", 0.1151, 0.125, 0.1299], ["As", 0.385, 0.375, 0.1299], ["As", 0.1151, 0.625, 0.1299], ["As", 0.385, 0.875, 0.1299], ["As", 0.6151, 0.125, 0.1299], ["As", 0.885, 0.375, 0.1299], ["As", 0.6151, 0.625, 0.1299], ["As", 0.885, 0.875, 0.1299], ["Ga", 0.9945, 0.0045, 0.0866], ["In", 0.2481, 0.2477, 0.0839], ["Ga", 0.9982, 0.5016, 0.0881], ["In", 0.2586, 0.7436, 0.0885], ["Ga", 0.506, 0.9972, 0.0864], ["In", 0.7642, 0.2336, 0.0869], ["Ga", 0.5104, 0.4946, 0.0881], ["In", 0.7457, 0.7564, 0.0852], ["As", 0.1029, 0.3789, 0.0429], ["As", 0.3918, 0.1203, 0.0433], ["As", 0.1241, 0.8761, 0.0492], ["As", 0.4071, 0.6285, 0.0466], ["As", 0.6312, 0.371, 0.0459], ["As", 0.9124, 0.1402, 0.0405], ["As", 0.6247, 0.8891, 0.0382], ["As", 0.8971, 0.6347, 0.0448], ["Ga", 0.0592, 0.3869, 0.9709], ["In", 0.2768, 0.9696, 0.0047], ["Ga", 0.047, 0.7306, 0.0057], ["In", 0.258, 0.5086, 0.0123], ["Ga", 0.5011, 0.2625, 0.0053], ["In", 0.7636, 0.0363, 0.9979], ["Ga", 0.4919, 0.7683, 0.0013], ["In", 0.7909, 0.4781, 0.0073], ["Ta", 0.6893, 0.9203, 0.8275], ["Al", 0.837, 0.4998, 0.9223], ["Ta", 0.9722, 0.3051, 0.6117], ["Ta", 0.9703, 0.6193, 0.5975], ["Al", 0.8525, 0.4161, 0.8324], ["O", 0.429, 0.5201, 0.5538], ["O", 0.5089, 0.1384, 0.7626], ["O", 0.2904, 0.9382, 0.6929], ["O", 0.3394, 0.6681, 0.9119], ["Ta", 0.6032, 0.5936, 0.8179], ["O", 0.9955, 0.9399, 0.5556], ["O", 0.4616, 0.3261, 0.8087], ["O", 0.1039, 0.6446, 0.4547], ["O", 0.8281, 0.3467, 0.6255], ["Al", 0.8054, 0.1653, 0.7921], ["O", 0.7092, 0.4688, 0.9501], ["O", 0.9638, 0.1492, 0.611], ["O", 0.3505, 0.3605, 0.4521], ["Ta", 0.8401, 0.029, 0.8942], ["Ta", 0.0528, 0.922, 0.9358], ["O", 0.361, 0.1279, 0.8223], ["O", 0.8746, 0.9607, 0.6515], ["Al", 0.9984, 0.0417, 0.6432], ["O", 0.3222, 0.2903, 0.7452], ["O", 0.5613, 0.0042, 0.8325], ["Ta", 0.1823, 0.4525, 0.6573], ["O", 0.6458, 0.889, 0.6237], ["Ta", 0.8948, 0.8894, 0.5148], ["O", 0.5227, 0.4829, 0.4846], ["Al", 0.3608, 0.8625, 0.5568], ["O", 0.8691, 0.5362, 0.5578], ["O", 0.6956, 0.8951, 0.7734], ["Al", 0.1094, 0.4542, 0.835], ["O", 0.9881, 0.7501, 0.5207], ["O", 0.4343, 0.6071, 0.8221], ["O", 0.7989, 0.0361, 0.8299], ["O", 0.2815, 0.7584, 0.7376], ["O", 0.5085, 0.9322, 0.5551], ["O", 0.0245, 0.27, 0.941], ["O", 0.8756, 0.4034, 0.8854], ["Ta", 0.7518, 0.7507, 0.7533], ["Ta", 0.735, 0.9169, 0.6681], ["Ta", 0.2737, 0.9832, 0.6423], ["Ta", 0.593, 0.5745, 0.9324], ["O", 0.3678, 0.4254, 0.8872], ["O", 0.3559, 0.8225, 0.9785], ["Ta", 0.6189, 0.366, 0.5182], ["O", 0.6753, 0.2445, 0.6665], ["Ta", 0.6399, 0.8688, 0.5687], ["O", 0.0176, 0.5101, 0.6326], ["O", 0.2036, 0.7961, 0.5537], ["Ta", 0.1393, 0.709, 0.5088], ["O", 0.7283, 0.5, 0.8319], ["O", 0.9066, 0.0795, 0.7635], ["O", 0.7945, 0.7912, 0.4887], ["Al", 0.1814, 0.3399, 0.7465], ["O", 0.0479, 0.75, 0.6085], ["O", 0.0973, 0.1125, 0.8093], ["O", 0.2071, 0.4405, 0.9535], ["Al", 0.9762, 0.4656, 0.5304], ["O", 0.9771, 0.8196, 0.9683], ["O", 0.8235, 0.6719, 0.6096], ["Ta", 0.2745, 0.4994, 0.5525], ["O", 0.9299, 0.4821, 0.9631], ["O", 0.0919, 0.3175, 0.6483], ["O", 0.3945, 0.9497, 0.4545], ["O", 0.7325, 0.1987, 0.7466], ["Al", 0.2738, 0.0811, 0.9199], ["O", 0.3459, 0.885, 0.6087], ["O", 0.0959, 0.9194, 0.7473], ["O", 0.3632, 0.3546, 0.9984], ["O", 0.896, 0.8022, 0.7749], ["O", 0.2812, 0.2278, 0.9247], ["O", 0.2563, 0.0648, 0.7527], ["O", 0.581, 0.7055, 0.9621], ["Ta", 0.6145, 0.1867, 0.713], ["Al", 0.9748, 0.2876, 0.8944], ["O", 0.6826, 0.0561, 0.9092], ["Ta", 0.3528, 0.5723, 0.8686], ["O", 0.4143, 0.0382, 0.9337], ["O", 0.9687, 0.4531, 0.4809], ["O", 0.5016, 0.3031, 0.6235], ["Ta", 0.3474, 0.3619, 0.9403], ["O", 0.0055, 0.3479, 0.5604], ["Al", 0.8026, 0.7285, 0.8709], ["O", 0.6392, 0.7089, 0.5609], ["O", 0.1753, 0.6608, 0.9839], ["O", 0.519, 0.1972, 0.8788], ["O", 0.0763, 0.2367, 0.7503], ["O", 0.8946, 0.1701, 0.8826], ["O", 0.4707, 0.496, 0.95], ["Ta", 0.2687, 0.0004, 0.4803], ["O", 0.2984, 0.1627, 0.4825], ["O", 0.9724, 0.5036, 0.8197], ["O", 0.2241, 0.0218, 0.877], ["O", 0.4254, 0.7409, 0.5353], ["O", 0.5531, 0.5842, 0.8789], ["O", 0.1194, 0.9643, 0.6228], ["O", 0.5419, 0.3397, 0.7208], ["O", 0.6178, 0.0865, 0.4517], ["Al", 0.0954, 0.8662, 0.5823], ["O", 0.2933, 0.9799, 0.5329], ["O", 0.9302, 0.7076, 0.8462], ["O", 0.7235, 0.318, 0.483], ["O", 0.7478, 0.7845, 0.6988], ["Al", 0.3574, 0.2901, 0.4987], ["O", 0.8317, 0.6067, 0.7657], ["O", 0.6554, 0.5206, 0.5379], ["O", 0.9855, 0.9449, 0.8872], ["O", 0.1725, 0.0273, 0.9558], ["O", 0.7772, 0.6297, 0.9078], ["Ta", 0.959, 0.6624, 0.794], ["O", 0.6744, 0.3039, 0.5667], ["O", 0.5798, 0.6944, 0.4748], ["O", 0.1984, 0.8378, 0.477], ["O", 0.9396, 0.9763, 0.4729], ["O", 0.4936, 0.2726, 0.5154], ["Al", 0.7325, 0.5826, 0.5796], ["O", 0.659, 0.0256, 0.6951], ["O", 0.8961, 0.2851, 0.8078], ["Ta", 0.5462, 0.1255, 0.9277], ["Ta", 0.2264, 0.6162, 0.7311], ["Al", 0.2459, 0.9048, 0.7455], ["Al", 0.2617, 0.7358, 0.949], ["O", 0.8819, 0.015, 0.9483], ["Al", 0.3936, 0.2435, 0.6518], ["Ta", 0.6556, 0.3446, 0.62], ["O", 0.348, 0.5224, 0.7482], ["O", 0.6897, 0.7378, 0.8343], ["O", 0.3117, 0.1314, 0.6312], ["O", 0.3079, 0.361, 0.6645], ["Ta", 0.525, 0.1796, 0.8223], ["O", 0.1556, 0.3774, 0.7951], ["O", 0.7627, 0.9423, 0.5466], ["O", 0.1481, 0.4514, 0.7154], ["O", 0.6579, 0.5006, 0.6161], ["O", 0.071, 0.3212, 0.8568], ["O", 0.2028, 0.5566, 0.8518], ["Ta", 0.4543, 0.402, 0.7598], ["O", 0.6198, 0.1295, 0.9799], ["O", 0.6158, 0.6867, 0.7692], ["O", 0.5769, 0.4897, 0.7768], ["O", 0.2711, 0.8985, 0.7997], ["O", 0.1491, 0.0646, 0.4442], ["O", 0.1641, 0.8192, 0.9238], ["O", 0.2652, 0.356, 0.5321], ["O", 0.261, 0.6009, 0.5084], ["O", 0.236, 0.5003, 0.6058], ["O", 0.4436, 0.1586, 0.6923], ["Ta", 0.5296, 0.6283, 0.5204], ["Al", 0.3729, 0.1489, 0.7391], ["Ta", 0.2372, 0.0359, 0.8221], ["O", 0.0474, 0.0807, 0.6888], ["Ta", 0.0503, 0.0707, 0.7439], ["O", 0.7708, 0.8742, 0.8785], ["O", 0.6769, 0.2113, 0.8177], ["O", 0.0979, 0.6389, 0.7668], ["Al", 0.0517, 0.2585, 0.8053], ["O", 0.4959, 0.2714, 0.9496], ["O", 0.2143, 0.6124, 0.6763], ["O", 0.0837, 0.5695, 0.5487]]}, "definitions": "The barrier for holes is the channel's valence edge less the insulator's, and that for electrons is the insulator's conduction edge less the channel's. By our own rule, the glass's valence edge passes over one filled level for every 20 anions, which in oxides usually puts it 0.2 to 0.7 eV under the highest, and with nitrogen can put it further. Its conduction edge passes over up to as many empty levels that are spread over fewer than ten atoms.", "run_times": ["r²SCAN and HSE06 on the channel's crystal in our DFT code (8 atoms): 279 s on 16 vCPUs (AMD EPYC).", "melt, quench and vibrations of the glass with PET-MAD, 6 runs (105 atoms): 1,544 to 1,998 s each on 4 vCPUs (AMD EPYC, Intel Xeon).", "r²SCAN relaxation of the glass in our DFT code, 6 runs (105 atoms): 143 to 488 s each on 16 vCPUs (AMD EPYC).", "levels of the glass in our DFT code, once with HSE06 and twice with dielectric-dependent PBE0, 6 runs (105 atoms): 181 to 343 s each on 16 vCPUs (AMD EPYC).", "melt and quench of the insulator on the channel with PET-MAD, 10 runs (249 atoms): 1,349 to 2,766 s each on 16 vCPUs (AMD EPYC).", "r²SCAN relaxation of the stack in our DFT code, 10 runs (249 atoms): 269 to 1,065 s each on 16 vCPUs (AMD EPYC, Intel Xeon)."]}